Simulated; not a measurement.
{"formula": "ZrSiS", "space_group": "P4/nmm", "property": "the optical frequencies, with the atoms that move in each", "method": {"name": "lattice dynamics at Γ, starting from the crystal as relaxed in BLYP", "program": "our DFT code", "run_in": "BLYP", "as_run": ["Our DFT code calculated the vibrations at Γ by perturbation theory in BLYP, for the relaxed crystal."], "in_general": "The harmonic frequencies at the zone centre of the primitive cell are calculated in the ground state's own method and magnetic order, for a metal or an insulator. They leave out the longitudinal shift, anharmonicity and the rest of the zone, so they can't show that a crystal is stable. Against 15 or more crystals' measurements, r²SCAN's and HSE06's highest frequency was typically 2 or 3% off, more if soft. Our DFT code gives the force constants, or VASP the forces on displaced atoms, from which our own scripts take them. The scripts impose the crystal's symmetry and the acoustic sum rule, and find the modes."}, "notes": ["Our DFT code calculated the vibrations at Γ by perturbation theory in BLYP, for the relaxed crystal."], "structure": {"origin_choice": 2, "cell": {"a": 3.613, "c": 8.308}, "sites": [["Zr", "2c", 0.25, 0.25, 0.2662], ["Si", "2a", 0.75, 0.25, 0], ["S", "2c", 0.25, 0.25, 0.6248]], "relaxed_in": "BLYP", "starting_structure": "a measured one from the Crystallography Open Database"}, "values": {"lowest_optical_vibration_at_Γ_in_cm⁻¹": 120, "highest_vibration_at_Γ_without_the_longitudinal_shift_in_cm⁻¹": 317}, "notes_on_the_results": {"notes": ["Optical vibrations at Γ in cm⁻¹, each with the element that has the largest share of its kinetic energy: 120 (×2, 85% Zr), 171 (78% Zr), 177 (×2, 77% Si), 241 (78% S), 244 (×2, 61% S), 266 (×2, 64% Si), 280 (78% S), 284 (100% Si), 292 (×2, 52% S), 317 (80% Si).", "Each element's frequency in cm⁻¹, if one of its atoms moved in every primitive cell, all in step, with the other atoms held, as a root mean square over sites and directions: Zr 166, Si 247 and S 238. That leaves out the forces between an atom and its own copies, the nearest 3.6 Å away, so an atom that moved alone could be far faster. The root mean square of all the frequencies at Γ, with the three acoustic ones as zero, is 220 cm⁻¹."]}, "run_times": {"this_calculation": ["Our DFT code, BLYP DFPT Γ-point phonons with their ground state (6 atoms, 784 k-points): 33 s on 16 vCPUs (AMD EPYC)."]}}